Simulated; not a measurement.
{"formula": "Ti2VSe4", "space_group": "Cm", "property": "relaxed structure and formation energy", "method": {"name": "r²SCAN", "program": "dft", "known_error": "On compounds other than oxides and halides in our tests, it missed measured formation enthalpies by 0.06 eV per atom and volumes by 1.6% on average. Its competing phases and elements may have used any of our builds. Put on one zero, their energies agreed within 0.13 meV per atom in nine of ten, but about one magnetic run in fifty ended in another state."}, "notes": ["A learned potential took the relaxation's first steps, and DFT finished it. No distortion of lower symmetry was looked for, except any that an order of spins or orbitals brings, so the crystal may be unstable against one.", "In our tests the cohesive energies of 22 transition metals missed by 0.4 eV per atom on average, and a compound carries its elements' errors in proportion.", "A label such as Ti1 counts that element's sites, in the structure's order.", "The formation energy is relative to ω-Ti (lower in r²SCAN than its usual form), bcc V and trigonal Se.", "The relaxed crystal is itself among the listed phases, one from the Materials Project.", "Its gap is called direct or indirect in the zone of the magnetic cell, which is twice as large as the crystal's primitive cell and folds its bands.", "r²SCAN can choose the wrong magnetic order, or give one to a crystal that really has none."], "caution": "Some of these results are doubtful; see the notes after them.", "structure": {"cell": {"a": 13.542, "b": 3.634, "c": 6.432, "beta": 117.19}, "sites": [["Ti", "2a", 0, 0, 0], ["Ti", "2a", 0.2479, 0, 0.287], ["V", "2a", 0.5045, 0, 0.573], ["Se", "2a", 0.135, 0, 0.8359], ["Se", "2a", 0.3688, 0, 0.7449], ["Se", "2a", 0.6159, 0, 0.32], ["Se", "2a", 0.885, 0, 0.2592]], "relaxed_in": "r²SCAN", "before_relaxation": {"source": "a calculated one from the Materials Project", "space_group": "Cm", "cell": {"a": 13.534, "b": 3.508, "c": 6.398, "beta": 117.15}, "sites": [["Ti", "2a", 0, 0, 0], ["Ti", "2a", 0.2526, 0, 0.2998], ["V", "2a", 0.5054, 0, 0.601], ["Se", "2a", 0.1414, 0, 0.8477], ["Se", "2a", 0.3627, 0, 0.7469], ["Se", "2a", 0.6165, 0, 0.3334], ["Se", "2a", 0.8904, 0, 0.2752]]}}, "values": {"formation_energy_eV_per_atom": -1.26, "energy_above_hull_meV_per_atom": 34, "cohesive_energy_eV_per_atom": 4.71, "band_gap_eV": 0.05, "gap_is_direct": false, "least_direct_gap_eV": 0.31, "density_g_per_cm3": 5.46, "volume_Å3_per_atom": 20.11, "magnetic_order": "antiferromagnetic", "kind_of_order_is_decided_in_this_method": true, "net_moment_μB_per_formula_unit": 0.0, "dimensions_of_bonding": 3, "is_polar": true, "nearest_neighbours_Å": {"Ti–Se": 2.49, "V–Se": 2.54}, "neighbours": {"Ti1": "6 Se at 2.49 to 2.75 Å, 1 Ti at 3.00 Å and 2 V at 3.32 Å [TiSe₆ octahedron, uneven bonds, angles 80 to 99°]", "Ti2": "6 Se at 2.59 to 2.66 Å, 1 Ti at 3.00 Å and 1 V at 3.10 Å [TiSe₆ octahedron, angles 86 to 93°]", "V": "6 Se at 2.54 to 2.68 Å and 3 Ti (1 at 3.10 and 2 at 3.32 Å) [VSe₆ octahedron, angles 82 to 98°]", "Se1": "2 Ti at 2.49 and 2.59 Å and 2 V at 2.56 Å", "Se2": "1 V at 2.54 Å and 3 Ti (2 at 2.55 and 1 at 2.64 Å)", "Se3": "4 Ti (2 at 2.62 and 2 at 2.66 Å) and 1 V at 2.68 Å", "Se4": "2 V at 2.65 Å and 3 Ti (2 at 2.66 and 1 at 2.75 Å)"}, "shortest_distances_of_other_pairs_Å": {"V–V": 3.63}, "lowest_mixture_of_other_formulas": [{"formula": "Ti3VSe6", "space_group": "R-3", "share_of_atoms": 0.476, "formation_energy_eV_per_atom": -1.299, "structure_is_from": "OQMD"}, {"formula": "Ti3Se4", "space_group": "P6_3/m", "share_of_atoms": 0.333, "formation_energy_eV_per_atom": -1.366, "structure_is_from": "the Materials Project"}, {"formula": "VSe", "space_group": "P6_3/mmc", "share_of_atoms": 0.191, "formation_energy_eV_per_atom": -1.059, "structure_is_from": "the Materials Project"}], "energy_above_that_mixture_meV_per_atom": 16}, "notes_on_the_results": {"notes": ["The hull is built from a list of measured and predicted phases of these elements, in the same method. Most of those were relaxed by a learned potential and then loosely by DFT, which in a few left the potential's cell as it was. Where a further search of such a phase's structure and magnetic order ended lower and lowers the hull, that result counts.", "Through its 6 Se, Ti1 shares a face with 1 Ti, edges with 2 Ti and 4 V, and corners with 6 Ti (Ti–Se–Ti 126 to 130°). Through its 6 Se, Ti2 shares faces with 1 Ti and 1 V, edges with 2 Ti, and corners with 6 Ti (Ti–Se–Ti 126 to 130°) and 6 V. Through its 6 Se, V shares a face with 1 Ti, edges with 4 Ti and 2 V, and corners with 6 Ti.", "The crystal lies 34 meV per atom above another structure of this formula, one from the Materials Project in space group C2/m. That structure has a formation energy of −1.294 eV per atom and 20.0 Å³ per atom, and is listed with 7 atoms in its primitive cell.", "In its magnetic order, a distortion strains the crystal by up to 0.4% and shifts atoms by up to 0.02 Å, which is averaged out in the structure that is given.", "Calculated moments can open a gap as narrow as this crystal's in one that is really a metal, as r²SCAN's do in TaSe₂, though a real gap may also be wider."]}, "run_times": {"relaxation_and_ground_state": ["The learned potential PET-OMat, first guess at the structure, which DFT may not use (7 atoms): 8 s on 4 vCPUs (AMD EPYC).", "r²SCAN single point (7 atoms, 64 k-points, spin-polarised): 3.0 min on 4 vCPUs (AMD EPYC).", "r²SCAN relaxation, 3 runs (spin-polarised): from 40 s (7 atoms, 288 k-points, 9 steps) to 82 s (14 atoms, 180 k-points, 6 steps) on 16 vCPUs (AMD EPYC), summing to 3.0 min.", "r²SCAN single point, 5 runs (7 atoms, light settings): from 11 s (240 k-points) to 47 s (270 k-points, spin-polarised) on 4 vCPUs, summing to 2.4 min.", "r²SCAN single point, 13 runs (spin-polarised): from 10 s (14 atoms, 120 k-points, light settings) to 64 s (14 atoms, 336 k-points) on 16 vCPUs, summing to 4.9 min.", "r²SCAN single point with band energies, 3 runs (14 atoms, 336 k-points, spin-polarised): from 80 s (bands at 67 k-points) to 95 s (bands at 410 k-points) on 16 vCPUs (AMD EPYC), summing to 4.3 min.", "Together these used 3.6 vCPU-hours."]}}